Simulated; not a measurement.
{"step": "H in the O vacancy → the vacancy + H on a nearby anion, in a cell of charge +1", "site": "a vacancy of O", "place": "0.1 Å into the amorphous Al₂O₃ from interface 1, amorphous HfO₂ under amorphous Al₂O₃", "stack": "amorphous HfO₂ on amorphous Al₂O₃", "series": ["the reactions of one O vacancy (at O88, a vacancy of O) in a stack of amorphous HfO₂ on amorphous Al₂O₃, by the reagent", "the step H in the O vacancy → the vacancy + H on a nearby anion, in a cell of charge +1, at the O vacancy of amorphous Al₂O₃ in a stack of amorphous HfO₂ on amorphous Al₂O₃, by its depth at interface 1, amorphous HfO₂ under amorphous Al₂O₃"], "model": "The clean cell has 250 atoms and is 11.0 × 11.0 Å in the plane. It repeats 12 Å of amorphous HfO₂ and 11 Å of amorphous Al₂O₃, with no vacuum. The periodic stack has 12 Å of amorphous HfO₂ and 11 Å of amorphous Al₂O₃, with two abrupt interfaces and no hydrogen. Both glasses were melted and quenched together, with walls to keep their cations from mixing, on the learned potential NEP89, and then annealed on the learned potential PET-MAD, while a restraint kept the layers from polarising along the normal. This one was chosen from 8 that r²SCAN relaxed, by their energies, gaps, built-in fields and odd coordinations. r²SCAN aged it by keeping whichever of 210 local disturbances lowered it, and relaxed its atoms and its period at a fixed area. It is one model of many possible local structures.", "method": "Plane-wave PAW DFT in our DFT code, with waves that fade out about a cutoff of 510 eV and end at 561, the one k-point (¼, ¼, ¼) and 0.01 eV of Gaussian smearing. A model of springs sketched routes for this step, with its possible partners and the sides from which they meet. A learned potential followed those, and proposed 4 routes. The meta-GGA r²SCAN took a single point at each one's top, and relaxed the ends of the lowest 3, with all atoms free in a fixed lattice. It ran a climbing-image nudged elastic band of five inner images on 1 of them. The screened hybrid HSE06 then relaxed that route's ends and band again. The values in the double range-separated hybrid HISS are single points on HSE06's structures. A charge's periodic images are removed by this study's own solution of Komsa and Pasquarello's model for layered dielectrics. A band edge is the bulk's in the same functional, lined up by the potential in its layer. Every functional's start, top and end were solved with a search for lower electronic states. This is one step at one site of one model, and another mechanism can be lower. The energies have no vibrations, tunnelling or temperature.", "known_errors": "Against 10 measured activation energies of H₂'s reaction with dangling bonds and of the H's loss, with zero-point terms, HSE06 was 0.35 eV off on average (16% of their size). That missed our marks, but beat predicting no change between like cases. The others' mean misses were: HISS 0.36 eV (17%), r²SCAN 0.39 eV (18%). At the Si and Ge of a channel, its barriers counted from H₂ in the gas were on average 0.33 eV too low (21%), and its energies to free an H atom 0.48 eV too high (18%). Some of the measured barriers count from H₂ dissolved in the oxide, which could move that first error by 0.1 eV (6%) either way. Those are all in Si, SiGe, SiC or SiO₂, and no other material's, passivant's or step's energy was checked. In 162 cases drawn at random, a wider search from another seed found a top over 0.1 eV lower in r²SCAN for 11, by up to 1.05 eV (65% of its barrier). In 124 cases, VASP's r²SCAN barrier on the same structures differed by 0.01 eV on average (0.9%).", "notes": ["The two paths differ in whether Hf6–O79 changes, so some of the functionals' spread may come from that."], "conventions": "The reaction energy is the end's less the start's. Each is this route's own local minimum, with the reactants or the products side by side, and their lowest form can lie well under it. Atoms keep their numbers in the clean stack, but for added ones and the site's own H, which follow those, and z runs across the layers. Each near atom is given in one periodic image, so a bond may cross the cell's edge. An IAO charge is an atom's charge in our DFT code's intrinsic atomic orbitals. This thin cell's gap is wider than the bulk's, so it can hold a carrier on atoms that it would leave in a thick layer.", "bonds_in_HSE06": {"broken": ["Hf2–O50", "Hf8–O82", "Hf13–O44", "Hf13–H251", "Al131–H251"], "formed": ["Hf8–O90", "Hf8–O179", "Hf13–Al131", "Hf22–O53", "Hf22–O103", "O118–H251"]}, "barrier_eV": {"HSE06": 2.36, "HISS": 2.57, "r²SCAN": 2.44}, "reverse_barrier_eV": {"HSE06": 0.24, "HISS": 0.28, "r²SCAN": 0.19}, "reaction_energy_eV": {"HSE06": 2.12, "HISS": 2.29, "r²SCAN": 2.26}, "agreement_of_the_functionals": {"spread_of_the_barrier": "0.21 eV, or 9% of HSE06's barrier", "all_give_the_reaction_energy_one_sign": true}, "paths": {"HSE06": {"distance_along_it_angstrom": [0.0, 0.87, 1.74, 2.64, 3.5, 4.31, 5.16], "uncorrected_energy_eV": [0.0, 0.01, 0.61, 2.39, 2.23, 2.18, 2.16], "lengths_angstrom": {"Hf2–O50": [2.45, 2.8, 2.84, 2.9, 2.98, 3.03, 3.13], "Hf8–O82": [2.31, 2.78, 2.94, 2.95, 2.87, 3.0, 3.33], "Hf8–O90": [2.99, 2.3, 2.28, 2.29, 2.29, 2.24, 2.24], "Hf8–O179": [3.61, 3.27, 3.2, 3.2, 3.16, 2.91, 2.43], "Hf13–O44": [2.19, 2.21, 2.23, 2.22, 2.3, 2.84, 3.0], "Hf13–Al131": [3.62, 3.62, 3.6, 3.41, 3.21, 3.03, 3.03], "Hf13–H251": [2.13, 2.12, 2.03, 2.14, 2.68, 2.72, 2.74], "Hf22–O53": [2.89, 2.79, 2.8, 2.85, 2.82, 2.58, 2.58], "Hf22–O103": [3.04, 2.82, 2.81, 2.81, 2.77, 2.39, 2.26], "O118–H251": [2.55, 2.57, 2.01, 1.12, 0.96, 0.96, 0.96], "Al131–H251": [1.66, 1.65, 1.62, 1.99, 2.34, 2.47, 2.6]}}, "r²SCAN": {"distance_along_it_angstrom": [0.0, 0.81, 1.76, 2.67, 3.45, 4.25, 5.12], "uncorrected_energy_eV": [0.0, 0.02, 0.87, 2.47, 2.37, 2.32, 2.3], "lengths_angstrom": {"Hf2–O50": [2.46, 2.78, 2.86, 2.91, 2.98, 3.05, 3.11], "Hf6–O79": [2.98, 2.96, 2.9, 2.89, 2.88, 2.77, 2.67], "Hf8–O82": [2.31, 2.76, 2.92, 2.92, 2.84, 3.05, 3.39], "Hf8–O90": [2.96, 2.32, 2.29, 2.29, 2.29, 2.24, 2.23], "Hf8–O179": [3.61, 3.3, 3.21, 3.21, 3.17, 2.84, 2.41], "Hf13–O44": [2.2, 2.22, 2.24, 2.24, 2.34, 2.83, 3.04], "Hf13–Al131": [3.61, 3.61, 3.56, 3.38, 3.2, 3.04, 3.04], "Hf13–H251": [2.12, 2.1, 2.03, 2.21, 2.72, 2.76, 2.77], "Hf22–O53": [2.92, 2.82, 2.82, 2.86, 2.82, 2.62, 2.61], "Hf22–O103": [3.06, 2.84, 2.81, 2.81, 2.75, 2.38, 2.25], "O118–H251": [2.53, 2.53, 1.9, 1.05, 0.97, 0.96, 0.96], "Al131–H251": [1.66, 1.65, 1.62, 2.06, 2.37, 2.51, 2.65]}}}, "hydrogen's_vibrations_in_r²SCAN": {"moving_atoms_with_all_others_held": ["H251"], "harmonic_modes_per_cm": {"start": [753, 951, 1765], "top": [574, 893, 2159], "end": [617, 657, 3658]}, "note": "The top's unstable mode needs atoms that are held here, so it isn't among these, and the top's zero-point term keeps a mode too many.", "zero_point_energy_to_add_eV": {"barrier": {"H": 0.01, "D": 0.007}, "reverse_barrier": {"H": -0.081, "D": -0.057}, "reaction_energy": {"H": 0.091, "D": 0.064}}}, "rates": {"about": "Estimates as (kT/h) exp(−barrier/kT), with any zero-point term above, and with no entropy or tunnelling. They are for atoms that already lie as at that end, so the supply of a reactant isn't in them. A barrier under 0.15 eV has none, nor has a path with no top between its ends, or an end that is held or that lies over a dip. The isotope ratio is from the harmonic partition functions of the modes above. An error of 0.1 eV is a factor of 18 at 125 °C, and of 6 at 400 °C.", "forward at 125 °C": {"log10_per_second": {"HSE06": -17.1, "HISS": -19.7, "r²SCAN": -18.1}, "spread_in_decades": 2.6, "rate_over_that_with_D_for_every_moving_H": 0.9}, "forward at 400 °C": {"log10_per_second": {"HSE06": -4.6, "HISS": -6.2, "r²SCAN": -5.2}, "spread_in_decades": 1.6, "rate_over_that_with_D_for_every_moving_H": 0.9}, "reverse at 125 °C": {"log10_per_second": {"HSE06": 10.9, "HISS": 10.4}, "spread_in_decades": 0.5, "rate_over_that_with_D_for_every_moving_H": 2.1}, "reverse at 400 °C": {"log10_per_second": {"HSE06": 12.0, "HISS": 11.7}, "spread_in_decades": 0.3, "rate_over_that_with_D_for_every_moving_H": 1.5}}, "electrons_in_HSE06": {"gap of amorphous HfO₂, eV": 5.55, "start": {"iao_charges": {"H251": -0.29, "Al131": 1.19, "Al124": 1.33, "Hf13": 1.55, "O118": -0.79}}, "top": {"iao_charges": {"H251": 0.2, "Al131": 0.78, "Al124": 1.3, "Hf13": 1.46, "O118": -0.77}, "localised orbitals over the valence edge of amorphous HfO₂": [{"eV": 2.36, "spin": "both", "filling": 1.0, "largest_shares": {"H251": 0.26, "Al131": 0.22, "O118": 0.1, "Hf13": 0.1}}]}, "end": {"iao_charges": {"H251": 0.39, "Al131": 0.71, "Al124": 1.28, "Hf13": 1.4, "O118": -0.75}, "localised orbitals over the valence edge of amorphous HfO₂": [{"eV": 2.49, "spin": "both", "filling": 1.0, "largest_shares": {"Al131": 0.34, "Hf13": 0.25, "O82": 0.05}}]}}, "ends_in_HSE06": {"start": [{"atom": "H251", "bonds_angstrom": {"Al131": 1.656, "Hf13": 2.126}, "bond_angles_degrees": [146.4]}, {"atom": "Al131", "bonds_angstrom": {"H251": 1.656, "O82": 1.716, "O247": 1.776, "O228": 1.796}, "bond_angles_degrees": [92.5, 95.2, 107.6, 107.8, 114.2, 138.8]}, {"atom": "Al124", "bonds_angstrom": {"O220": 1.747, "O228": 1.774, "O176": 1.795, "O232": 1.837}, "bond_angles_degrees": [94.8, 99.0, 102.1, 103.7, 109.7, 142.2]}, {"atom": "Hf13", "bonds_angstrom": {"O216": 2.047, "O83": 2.063, "O118": 2.077, "O74": 2.125, "H251": 2.126, "O44": 2.192, "O66": 2.211}}, {"atom": "O118", "bonds_angstrom": {"Hf13": 2.077, "Hf14": 2.105, "Hf29": 2.174}, "bond_angles_degrees": [103.6, 106.5, 106.5]}], "end": [{"atom": "H251", "bonds_angstrom": {"O118": 0.96}}, {"atom": "Al131", "bonds_angstrom": {"O82": 1.713, "O228": 1.808, "O247": 1.93, "Hf13": 3.033}, "bond_angles_degrees": [89.2, 94.5, 107.1, 111.4, 121.9, 122.7]}, {"atom": "Al124", "bonds_angstrom": {"O220": 1.749, "O228": 1.754, "O176": 1.796, "O232": 1.85}, "bond_angles_degrees": [94.2, 97.2, 99.9, 104.7, 110.6, 143.5]}, {"atom": "Hf13", "bonds_angstrom": {"O74": 1.997, "O83": 2.015, "O66": 2.167, "O216": 2.189, "O118": 2.26, "Al131": 3.033}}, {"atom": "O118", "bonds_angstrom": {"H251": 0.96, "Hf14": 2.18, "Hf13": 2.26, "Hf29": 2.46}, "bond_angles_degrees": [96.2, 103.6, 104.4, 110.0, 118.0, 121.2]}]}, "near_atoms_in_HSE06_angstrom": {"start": {"H251": [0.27, -0.79, 1.33], "O118": [0.57, 0.34, -0.93], "Al131": [-1.32, -0.41, 1.57], "Hf13": [1.84, -1.07, -0.08], "O247": [-1.66, 1.34, 1.54], "O82": [-2.23, -1.13, 0.31], "O66": [2.67, 0.88, 0.54], "Hf29": [1.6, 2.22, -0.59], "O238": [0.58, 2.75, 1.08], "Hf14": [0.6, 0.0, -3.0], "O83": [1.06, -2.94, -0.5], "O216": [2.29, -1.33, -2.06], "Al134": [-0.36, 2.18, 2.51], "O213": [-1.53, -0.12, -2.97], "O232": [1.23, 0.99, 2.98], "O237": [1.76, 1.81, -2.59], "O228": [-1.16, -0.51, 3.36], "O74": [2.28, -2.3, 1.6], "Hf2": [-3.29, 2.02, 0.4], "Hf22": [-2.3, -3.22, 0.38], "Al124": [0.57, -0.55, 3.75], "O244": [-1.38, -2.99, 2.2], "O226": [-3.69, 0.77, -1.16], "Hf8": [-2.94, -1.09, -1.88], "O44": [4.01, -1.34, 0.08], "O220": [0.8, -2.28, 3.79], "Al156": [4.03, -1.93, 1.77], "O103": [-4.61, -1.62, -0.79], "O179": [4.7, 0.22, -2.06], "O90": [-4.0, 0.75, -3.99], "O50": [5.44, 2.18, -0.52], "O53": [-3.94, -4.32, -1.74]}, "top, those over 0.1 Å from the start": {"H251": [0.0, 0.0, 0.0], "O118": [0.45, 0.4, -0.94], "Al131": [-1.13, -0.46, 1.58], "O247": [-1.58, 1.35, 1.6], "O82": [-2.41, -1.07, 0.61], "Hf2": [-3.13, 1.94, 0.46], "Hf22": [-2.38, -3.03, 0.29], "Hf8": [-3.21, -0.95, -2.22], "O179": [4.78, 0.11, -2.08], "O90": [-3.96, 0.52, -3.8], "O50": [5.18, 2.12, -0.61]}, "end, those over 0.1 Å from the start": {"H251": [-0.71, 0.4, -0.7], "O118": [0.19, 0.42, -1.02], "Al131": [-1.1, -0.61, 1.66], "Hf13": [1.44, -1.11, 0.08], "O247": [-1.46, 1.28, 1.57], "O82": [-2.49, -1.06, 0.77], "O66": [2.44, 0.76, 0.51], "Hf29": [1.67, 2.34, -0.56], "O238": [0.66, 2.84, 1.11], "Hf14": [0.55, -0.04, -3.12], "O83": [0.97, -2.99, -0.48], "O216": [2.17, -1.24, -1.98], "O213": [-1.58, -0.16, -3.19], "O237": [1.75, 1.71, -2.5], "O228": [-1.1, -0.5, 3.46], "O74": [2.31, -2.19, 1.52], "Hf2": [-3.04, 1.94, 0.52], "Hf22": [-2.56, -2.93, 0.13], "O226": [-3.48, 0.81, -1.07], "Hf8": [-3.33, -0.89, -2.45], "O44": [4.41, -1.51, 0.05], "O103": [-4.26, -1.8, -0.84], "O179": [5.36, -0.19, -2.24], "O90": [-3.94, 0.63, -3.97], "O50": [5.11, 1.85, -0.78], "O53": [-3.81, -4.27, -1.69]}}, "run_times": ["r²SCAN relaxation in our DFT code (250 atoms): 68 s on 16 vCPUs (AMD EPYC).", "r²SCAN single point with a search for lower states in our DFT code, 4 runs (250 atoms): 221 to 477 s each on 16 vCPUs (AMD EPYC).", "sketches of the reaction's routes from a model of springs: 4 s on 2 vCPUs (AMD EPYC).", "searches for saddles and their ends with a learned potential, and not DFT (250 atoms): 35 s on one shared H100.", "r²SCAN single point in our DFT code, 4 runs (250 atoms): 51 to 93 s each on 16 vCPUs (AMD EPYC, Intel Xeon).", "r²SCAN relaxation of a reaction's end in our DFT code, 6 runs (250 atoms): 89 to 379 s each on 16 vCPUs (AMD EPYC, Intel Xeon).", "r²SCAN elastic band in our DFT code (250 atoms): 943 s on 16 vCPUs (AMD EPYC).", "HSE06 relaxation in our DFT code (250 atoms): 497 s on 16 vCPUs (AMD EPYC).", "HSE06 single point with a search for lower states in our DFT code (250 atoms): 50 s on one H200.", "HSE06 relaxation of a reaction's end in our DFT code, 2 runs (250 atoms): 1,006 to 1,810 s each on 16 vCPUs (Intel Xeon).", "HSE06 elastic band in our DFT code (250 atoms): 143 s on one H100.", "HSE06 single point with a search for lower states in our DFT code, 3 runs (250 atoms): 48 to 49 s each on one H100.", "HISS single point with a search for lower states in our DFT code, 3 runs (250 atoms): 65 to 69 s each on one H100.", "HISS single point with a search for lower states in our DFT code (250 atoms): 88 s on one H200.", "r²SCAN displacements of hydrogen in our DFT code, 3 runs (250 atoms): 168 to 190 s each on 16 vCPUs (AMD EPYC)."]}